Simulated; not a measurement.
{"title": "Selective deposition: Y(MeCp)₃ [tris(methylcyclopentadienyl)yttrium] on a layer of the inhibitor aniline on bare W(110)", "layer": {"each_molecule_binds_by": "aniline → C₆H₆N* + ½ H₂", "molecules_in_the_full_cell": 4, "molecules_per_nm2": 2.7, "note": "The layer is taken as given here, whether or not it would form and last at a process's temperature."}, "notation": "A star marks what is bound to the surface, and an inhibitor's group is written as its formula in square brackets.", "series": [{"series": "Selective deposition: Y(MeCp)₃ [tris(methylcyclopentadienyl)yttrium] on a layer of aniline on each surface", "what_changes": "the surface"}, {"series": "Selective deposition: each precursor on a layer of aniline on bare W(110)", "what_changes": "the precursor"}, {"series": "Selective deposition: Y(MeCp)₃ [tris(methylcyclopentadienyl)yttrium] on a layer of each inhibitor on bare W(110)", "what_changes": "the inhibitor"}], "method": {"slab": "The slab was cut from the bulk crystal, with 4 atomic layers. The lowest 2 are held at the bulk's places. Its pattern was then repeated in a wider cell. Learned potentials proposed the layer's packing. For this record DFT relaxed all but the 42 held atoms of the slab's 136 (W₈₄C₂₄H₂₄N₄), in a periodic cell of 12.94 by 12.94 Å at 118° (1.48 nm²) that is 30 Å high. Those atoms and that height are the full layer's.", "dft": "Plane-wave PAW DFT, with a cutoff of 510 eV (around which the plane waves fade out), a 2×2 mesh of k-points shifted from Γ by 0.5 and 0.5 of a step, Gaussian smearing of 0.2 eV and a dipole correction. Each gas is one molecule in a box, at the same cutoff. Structures were converged on r²SCAN+rVV10's own forces, to 0.05 eV/Å, or at worst 0.1, unless a doubt says otherwise, by our optimiser, in which a learned potential only chooses the next point. Each energy is then a single point with a search for lower electronic states, magnetic ones included. The values in optB88-vdW and rev-vdW-DF2 are such single points on r²SCAN+rVV10's structures, and not those methods' own minima or saddles.", "search": "The structures were proposed by the potential PET-MAD (PET-MAD-S 1.6, learned from r²SCAN without spin), with D3(BJ) added. For binding, the whole precursor was dropped on the layer from up to 32 starts, and the lowest were briefly annealed with the layer. A reaction's own start counts as bound too, unless the potential's way in to it has a hump that would hinder it. A lower start behind such a hump is noted, or listed as a reaction if it binds by over 1.8 eV. Each search's energies count from the lowest, in DFT, of a few forms of the layer alone, among them any lower one that it had itself made. These reactions were searched, unless a note says otherwise: the sort that is fastest on the clean face and up to two others, at the roomiest places that the layer leaves, and the likeliest of a few sorts of attack on the inhibitor. For each, the precursor was lowered into the layer from up to 32 starts, held with its bonds half made, and annealed. The lowest structures were climbed to saddles, or scanned along those bonds. Where the top was low, the precursor was also drawn back out by stages, to look for a higher point on its way in. DFT then converged the best path's top and its products, but didn't follow the path between them. A saddle has a negative curvature in DFT along the reacting bonds, and may have soft unstable motions besides. Where none was reached, the top is a structure that springs held, without the springs' energy, which can lie above or below the true saddle. Where the way in has a top too, the values are for the one whose free energy at 500 K is estimated to be higher, and each rate takes whichever is higher by its own method and temperature. A second learned potential also annealed some of the best structures, and its structure is used where DFT found that clearly lower. A lower pose or path, or another reaction altogether, may exist.", "states": "All of these are r²SCAN+rVV10's, unless a key names another method. An atom's number is its place in the cell, and a bonded neighbour is any atom within about 1.3 times the sum of the covalent radii, which at a saddle can be a mere contact. Energies count from the surface before the step, with any arriving gas far away. The dipole is the whole cell's, and is positive where its positive end is on top. The room above a site is the mean distance to the inhibitors' nearest heavy atom from points 1.5, 3 and 4.5 Å above it, each counted up to 6 Å. Positions are those of the precursor and the atoms that hold it, with the vacuum along +z.", "rates": "Rates are by transition-state theory, from each named method's energies on r²SCAN+rVV10's structures, with a value for each temperature. The spread is the range of the methods' logarithms. rev-vdW-DF2 and optB88-vdW are close kin, so their agreement shows little. Gases are ideal, with their translation, rigid rotation, symmetry number and spin. Estimated vibrations come from a rule of ours, which turns a gas's rigid motions into soft vibrations and is fitted to calculated ones, so their prefactors are only typical ones. On 919 calculated states, most of them outside that fit, it misses the free energy's thermal part by 12% on average (about 13-fold in a rate at 280 °C), and by far more with bulky ligands, so it's shifted to match a like calculated state where there is one. For a bulky precursor that is bonded or reacting on an insulator's layer, that shift instead comes from fits of ours to how tightly its structure is held, made on about 4,000 calculated states. With each face left out in turn, they miss those states' thermal part by 5% on average (about threefold in a rate at 250 °C). They're less sure in the most crowded states, and at a top that is no saddle. On a conductor's layer the same fits are used, and are less sure, since they were made on insulators. They're corrected there by half of their mean miss on the clean face, for that precursor or else for others. Every site is taken to cover 0.2 nm², to match the calculated one, to ignore its neighbours and to trap each molecule that strikes it while it's empty. Desorption follows from that by detailed balance. “At once” marks a constant over kT/h, about 10¹³ s⁻¹, where this theory fails and no spread is given. A reaction's rate is how fast an unreacted site is converted for good, if that were its only reaction. A product can fall back until its by-product leaves, or until a further step uses it up, which is assumed to take a second. Only the time that a site spends unreacted is counted, so a rate can exceed that step's. An H atom that splits off an arriving molecule on a metal is assumed not to return. The rate includes the wait for a molecule, so it can't exceed the collisions, and methods that all reach that limit may still differ on the barrier. Tunnelling, other conformers and a weakly bound molecule's free gliding are left out, so the spread isn't the whole error. These are single steps on an ideal face, and not rates of growth."}, "known_errors": ["This method's transition states missed our check against measurements: r²SCAN+rVV10 put 18 of 19, mostly of small molecules on silicon and metals, lower against the gas than experiments do, and was off by 0.38 eV on average (76% of their mean size, or 3.7 decades in a rate at 250 °C), and rev-vdW-DF2 by 0.30 eV (59%). A second check judged r²SCAN+rVV10's mean errors by pass marks that we fixed beforehand. Its measurements are mostly of small molecules, and its desorptions mostly of weakly bound ones, near 200 K. The 55 free-energy barriers to desorption from metals were 22% off, mostly too high, which passes, but is no better than guessing one value for all (rev-vdW-DF2 was 30% off, mostly too low, and misses). Without Au and Ag r²SCAN+rVV10's error is 32%, which would miss. The 31 on bare oxides and graphite were 18% off, which passes (rev-vdW-DF2 was 29% off, and misses). The 20 prefactors of desorption were 1.5 decades off, mostly too high, which only just passes, but is no better than guessing one value for all. The 16 free-energy barriers to a first reaction on metals were 26% off, mostly too low, which misses (rev-vdW-DF2 was 26% off, mostly too low, and misses). The 14 free-energy barriers to a layer's decomposition on metals were 51% off, mostly too high, which misses, and is no better than guessing one value for all (rev-vdW-DF2 was 50% off, and misses). The worst was four times too high, in a perfect layer that left its fragments no free site, and 3 more layers gave no value. The 10 chances that a precursor reacts at a collision were 4.2 decades off, too high in 8, which misses, and is no better than guessing one value for all (rev-vdW-DF2 was 4.0 decades off, too high in 8, and misses). About half of those references are our estimates from the dose that saturates a face, whereas the calculation is for its best site. The 12 chances that H₂ or CH₄ reacts at a collision with a metal were 1.6 decades off, too high in 12, which passes (rev-vdW-DF2 was 1.0 decades off, too high in 10, and passes). The 43 full layers' densities were 27% off, which misses. On metals the outcome was right for 42 of 43 molecules that react on heating, and 18 of 27 that leave whole, which misses. Another 5 of its slowest cases hadn't ended. No rate was checked for a precursor of Mo, Ru or Hf, on a native oxide, or for any precursor on a layer.", "The layer is one packing in a small periodic cell, on an ideal slab, and a missing molecule repeats in every cell. A real layer has a range of gaps, and boundaries and dirt, and can spread aside to make room. A co-reactant can also change it, as by hydrolysing a silane's remaining ligands. So these numbers don't say whether a real film grows. No barrier in a layer has been checked against a measurement.", "Forty cases on layers were searched again, from another seed and with twice the effort. In r²SCAN+rVV10, 76 bound states moved by 0.06 eV on average (5% of the binding), and three were lower by 0.2 to 0.9 eV. 126 reactions' tops moved by 0.15 eV (13% of their mean distance from the gas's level): 12 were lower by 0.2 to 1.3 eV, and 14 higher by 0.2 to 1.0. So the fastest rate at 250 °C moved over a hundredfold on 17 of 75 faces. Both searches share their potentials and their rules for sites, and can miss the same path.", "Outside the rates, energies are electronic ones, extrapolated to no smearing, with no zero-point, thermal or entropy terms and no spin–orbit coupling. They hold for this slab and coverage, and the slab's size wasn't varied for this case.", "These are calculated steps on ideal slabs, and no forecast of whether or where a film grows, even where the methods agree. A rule that we built on such steps called 22 of 50 published cases of selective deposition rightly (44%), where always saying “no selectivity” gets 25."], "on_the_full_layer": {"the_layer_alone": {"room_above_the_roomiest_site_Å": 2.6, "work_function_eV": 3.13, "dipole_e_Å": 1.58}, "binding": {"value": {"quantity": "adsorption energy of the whole precursor, which is negative where it binds", "eV": {"r²SCAN+rVV10": -1.09, "optB88-vdW": -1.23, "rev-vdW-DF2": -0.89}, "agreement": "The slab's 3 methods with dispersion agree on the sign, and span 0.34 eV, or 31% of r²SCAN+rVV10's value."}, "held_by": "no bond or hydrogen bond, going by distances", "shortest_distances_Å": {"its H to an inhibitor's H": 2.01}, "height_of_its_Y_above_the_undisturbed_layer's_highest_heavy_atom_Å": 1.5, "bader_charge_of_the_bound_molecule_e": 0.0}, "reactions": [{"sort": "scission of one of its C–H bonds", "equation": "Y(MeCp)₃ → C₁₈H₂₀Y* + H*, by C–H scission", "outcome": "DFT converged a saddle, which in the learned potential leads from the whole precursor to the products.", "doubts": ["Some of these results are doubtful; see the notes after them."], "values": [{"quantity": "energy of the saddle, from the layer and the gas apart", "eV": {"r²SCAN+rVV10": 0.15, "optB88-vdW": 0.03, "rev-vdW-DF2": 0.33}, "agreement": "The slab's 3 methods with dispersion agree on the sign, and span 0.30 eV, or 200% of r²SCAN+rVV10's value."}, {"quantity": "barrier, from the bound precursor to the saddle", "eV": {"r²SCAN+rVV10": 1.24, "optB88-vdW": 1.26, "rev-vdW-DF2": 1.22}, "agreement": "The slab's 3 methods with dispersion span 0.04 eV, or 3% of r²SCAN+rVV10's value."}, {"quantity": "that top less the same reaction's on the clean face, each from its own reactants apart, in its own cell and at its own best site, which needn't be the same one", "eV": {"r²SCAN+rVV10": 3.93, "optB88-vdW": 3.0, "rev-vdW-DF2": 3.54}, "agreement": "The slab's 3 methods with dispersion agree on the sign, and span 0.93 eV, or 24% of r²SCAN+rVV10's value."}, {"quantity": "reaction energy with all the products on the surface, from the layer and the gas apart", "eV": {"r²SCAN+rVV10": -0.63, "optB88-vdW": -0.62, "rev-vdW-DF2": -0.33}, "agreement": "The slab's 3 methods with dispersion agree on the sign, and span 0.30 eV, or 48% of r²SCAN+rVV10's value."}], "states": [{"state": "the reaction's top", "energy_eV": 0.15, "lengths_Å": {"C140–H145": 1.64, "H145–W76": 2.05, "C140–W77": 2.69}, "height_of_its_Y_above_the_undisturbed_layer's_highest_heavy_atom_Å": 1.5, "bonded_neighbours_Å": {"W76": "H145 2.05, 10 W at 2.64 to 3.21", "W77": "H145 1.85, 10 W at 2.67 to 3.20", "C140": "H146 1.09, H147 1.09, C139 1.47", "H145": "W77 1.85, W76 2.05"}, "bader_charges_e": {"W76": 0.16, "W77": 0.22, "C140": -0.18, "H145": -0.25}, "work_function_eV": 3.33, "dipole_e_Å": 1.41}, {"state": "the products on the surface", "energy_eV": -0.63, "lengths_Å": {"C140–H145": 2.7, "H145–W76": 3.16, "C140–W77": 2.36}, "height_of_its_Y_above_the_undisturbed_layer's_highest_heavy_atom_Å": 1.3, "bonded_neighbours_Å": {"W76": "10 W at 2.62 to 3.18", "W77": "H145 1.95, C140 2.36, 10 W at 2.68 to 3.25", "C140": "H147 1.10, H146 1.10, C139 1.50, W77 2.36", "H145": "W82 1.90, W77 1.95, W81 2.09"}, "bader_charges_e": {"W76": 0.11, "W77": 0.38, "C140": -0.33, "H145": -0.48}, "work_function_eV": 3.4, "dipole_e_Å": 1.34}], "positions_Å": {"the reaction's top": "W76 10.26 1.68 12.58; W77 10.04 4.33 12.76; Y137 9.39 3.27 18.95; C138 10.35 1.89 16.95; C139 10.42 3.22 16.43; C140 9.61 3.83 15.36; C141 11.44 3.87 17.17; C142 11.97 2.98 18.12; C143 11.32 1.74 17.96; H144 9.70 1.09 16.61; H145 10.29 3.07 14.09; H146 8.61 3.41 15.31; H147 9.58 4.92 15.40; H148 11.70 4.91 17.07; H149 12.77 3.20 18.82; H150 11.52 0.84 18.52; C151 8.76 0.64 19.41; C152 7.54 1.28 19.09; C153 6.65 0.95 17.93; C154 7.27 2.21 20.13; C155 8.31 2.14 21.07; C156 9.25 1.19 20.62; H157 9.24 -0.12 18.81; H158 7.15 0.29 17.22; H159 6.33 1.84 17.39; H160 5.74 0.44 18.26; H161 6.38 2.83 20.19; H162 8.39 2.72 21.98; H163 10.16 0.89 21.12; C164 8.96 5.78 18.29; C165 7.76 5.40 18.97; C166 6.40 5.27 18.36; C167 8.09 5.23 20.32; C168 9.48 5.45 20.49; C169 10.01 5.82 19.23; H170 9.04 6.01 17.24; H171 6.33 4.43 17.65; H172 6.12 6.16 17.79; H173 5.64 5.11 19.13; H174 7.40 4.94 21.10; H175 10.02 5.41 21.42; H176 11.03 6.10 19.03"}, "notes_on_the_results": {"doubts": ["The search moved inhibitors by up to 1.8 Å across the face, and the energies include that. No barrier to those moves was calculated, so the layer may block more than this shows."]}}, {"sort": "an attack at the inhibitor's own N–H", "equation": "[C₆H₅N]H* + Y(MeCp)₃ → [C₆H₅N]Y(MeCp)₂* + MeCpH", "outcome": "DFT converged a saddle, which in the learned potential leads from the whole precursor to the products. On the way in between the inhibitors, the potential found no hump that lay above both its own top of the reaction and a level 1.1 eV under the gas.", "values": [{"quantity": "energy of the saddle, from the layer and the gas apart", "eV": {"r²SCAN+rVV10": 0.91, "optB88-vdW": 0.7, "rev-vdW-DF2": 1.01}, "agreement": "The slab's 3 methods with dispersion agree on the sign, and span 0.31 eV, or 34% of r²SCAN+rVV10's value."}, {"quantity": "barrier, from the bound precursor to the saddle", "eV": {"r²SCAN+rVV10": 2.0, "optB88-vdW": 1.93, "rev-vdW-DF2": 1.9}, "agreement": "The slab's 3 methods with dispersion span 0.10 eV, or 5% of r²SCAN+rVV10's value."}, {"quantity": "reaction energy with all the products on the surface, from the layer and the gas apart", "eV": {"r²SCAN+rVV10": 0.06, "optB88-vdW": -0.17, "rev-vdW-DF2": 0.22}, "agreement": "The slab's 3 methods with dispersion disagree on the sign, and span 0.39 eV, about a value near zero."}, {"quantity": "reaction energy with its last product in the gas, from the layer and the gas apart", "eV": {"r²SCAN+rVV10": 0.84, "optB88-vdW": 0.68, "rev-vdW-DF2": 0.88}, "agreement": "The slab's 3 methods with dispersion agree on the sign, and span 0.20 eV, or 24% of r²SCAN+rVV10's value."}], "states": [{"state": "the reaction's top", "energy_eV": 0.91, "lengths_Å": {"H118–C138": 1.25, "Y137–N111": 3.45, "N111–H118": 1.66, "Y137–C138": 2.83, "Y137–C139": 2.98, "Y137–C141": 2.87, "Y137–C142": 2.77, "Y137–C143": 2.75}, "height_of_its_Y_above_the_undisturbed_layer's_highest_heavy_atom_Å": 0.8, "bonded_neighbours_Å": {"N111": "C112 1.41, W68 1.98", "H118": "C138 1.25", "Y137": "15 C at 2.62 to 2.98", "C138": "H144 1.10, H118 1.25, C143 1.48, C139 1.48, Y137 2.83"}, "bader_charges_e": {"N111": -1.22, "H118": 0.22, "Y137": 1.94, "C138": -0.21}, "work_function_eV": 2.6, "dipole_e_Å": 2.0}, {"state": "the products on the surface", "energy_eV": 0.06, "lengths_Å": {"H118–C138": 1.09, "Y137–N111": 2.45, "N111–H118": 4.83, "Y137–C138": 3.93, "Y137–C139": 4.59, "Y137–C141": 4.21, "Y137–C142": 3.15, "Y137–C143": 2.85}, "height_of_its_Y_above_the_undisturbed_layer's_highest_heavy_atom_Å": 0.0, "bonded_neighbours_Å": {"N111": "C112 1.42, W68 2.01, Y137 2.45", "H118": "C138 1.09", "Y137": "N111 2.45, 11 C at 2.61 to 2.85", "C138": "H118 1.09, H144 1.10, C139 1.50, C143 1.50"}, "bader_charges_e": {"N111": -1.31, "H118": 0.04, "Y137": 1.98, "C138": 0.01}, "work_function_eV": 2.61, "dipole_e_Å": 2.0}, {"state": "the surface without what leaves", "energy_eV": 0.84, "lengths_Å": {"Y137–N111": 2.38}, "height_of_its_Y_above_the_undisturbed_layer's_highest_heavy_atom_Å": -0.1, "bonded_neighbours_Å": {"N111": "C112 1.42, W68 2.03, Y137 2.38", "Y137": "N111 2.38, 10 C at 2.60 to 2.77"}, "bader_charges_e": {"N111": -1.33, "Y137": 1.99}, "work_function_eV": 2.9, "dipole_e_Å": 1.76}]}], "rates": {"celsius": [150, 250, 350], "gas_pressure_Pa": 10, "log10_collisions_with_a_site_per_second": [4.2, 4.1, 4.1], "the_whole_molecule": {"vibrations": "estimated", "entropy_of_adsorption_J_per_mol_K_at_250_C_and_1_bar": -198, "desorption": {"log10_prefactor_per_second_at_250_C": 18.2, "arrhenius_activation_energy_eV_at_250_C": {"r²SCAN+rVV10": 0.98, "rev-vdW-DF2": 0.77, "optB88-vdW": 1.12}, "log10_rate_constant_per_second": {"r²SCAN+rVV10": [6.5, 8.8, 10.3], "rev-vdW-DF2": [9.0, 10.8, 12.0], "optB88-vdW": [4.9, 7.5, 9.2], "spread": [4.1, 3.3, 2.8]}}, "log10_share_of_sites_taken_if_it_did_not_react": {"r²SCAN+rVV10": [-2.4, -4.7, -6.2], "rev-vdW-DF2": [-4.8, -6.7, -7.9], "optB88-vdW": [-0.8, -3.4, -5.1], "spread": [4.0, 3.3, 2.8]}}, "reactions": [{"equation": "Y(MeCp)₃ → C₁₈H₂₀Y* + H*, by C–H scission", "note": "By r²SCAN+rVV10 at 150 °C its H could return within a second, so its rate holds only if that H is carried off.", "vibrations": "estimated", "over_its_transition_state_from_the_bound_molecule": {"log10_prefactor_per_second_at_250_C": 10.9, "arrhenius_activation_energy_eV_at_250_C": {"r²SCAN+rVV10": 1.02, "rev-vdW-DF2": 0.99, "optB88-vdW": 1.04}, "log10_rate_constant_per_second": {"r²SCAN+rVV10": [-1.2, 1.1, 2.7], "rev-vdW-DF2": [-0.9, 1.4, 2.9], "optB88-vdW": [-1.5, 0.9, 2.5], "spread": [0.6, 0.5, 0.4]}}, "log10_reverse_rate_constant_per_second": {"r²SCAN+rVV10": [4.3, 6.0, 7.1], "rev-vdW-DF2": [5.6, 7.1, 8.0], "optB88-vdW": [5.8, 7.2, 8.1], "spread": [1.5, 1.2, 1.0]}, "log10_chance_that_a_colliding_molecule_reacts_before_it_leaves": {"r²SCAN+rVV10": [-7.7, -7.6, -7.6], "rev-vdW-DF2": [-9.9, -9.4, -9.0], "optB88-vdW": [-6.3, -6.5, -6.6], "spread": [3.6, 2.9, 2.4]}, "log10_rate_per_site_per_second_if_it_were_the_only_reaction": {"r²SCAN+rVV10": [-3.5, -3.5, -3.5], "rev-vdW-DF2": [-5.7, -5.3, -5.0], "optB88-vdW": [-2.3, -2.4, -2.6], "spread": [3.4, 2.9, 2.4]}}, {"equation": "[C₆H₅N]H* + Y(MeCp)₃ → [C₆H₅N]Y(MeCp)₂* + MeCpH, where the inhibitor's group is in square brackets", "vibrations": "estimated", "over_its_transition_state_from_the_bound_molecule": {"log10_prefactor_per_second_at_250_C": 10.9, "log10_rate_constant_per_second": {"r²SCAN+rVV10": [-10.4, -6.4, -3.6], "rev-vdW-DF2": [-9.2, -5.4, -2.8], "optB88-vdW": [-9.6, -5.7, -3.0], "spread": [1.2, 1.0, 0.8]}}, "log10_rate_per_site_per_second_if_it_were_the_only_reaction": {"r²SCAN+rVV10": [-12.8, -11.0, -9.8], "rev-vdW-DF2": [-14.1, -12.1, -10.7], "optB88-vdW": [-10.4, -9.0, -8.1], "spread": [3.7, 3.1, 2.6]}}]}}, "on_the_layer_with_one_molecule_missing": {"the_layer_alone": {"room_above_the_roomiest_site_Å": 4.0, "work_function_eV": 3.25, "dipole_e_Å": 1.47}, "binding": {"value": {"quantity": "adsorption energy of the whole precursor, which is negative where it binds", "eV": {"r²SCAN+rVV10": -1.62, "optB88-vdW": -1.4, "rev-vdW-DF2": -1.32}, "agreement": "The slab's 3 methods with dispersion agree on the sign, and span 0.30 eV, or 19% of r²SCAN+rVV10's value."}, "held_by": "bonding of its C to the face's W and bonding of its H to the face's W", "shortest_distances_Å": {"its C to the face's W": 2.31}, "height_of_its_Y_above_the_undisturbed_layer's_highest_heavy_atom_Å": 2.3, "bader_charge_of_the_bound_molecule_e": -0.65}, "reactions": [{"sort": "scission of one of its C–H bonds", "equation": "Y(MeCp)₃ → C₁₈H₂₀Y* + H*, by C–H scission", "outcome": "DFT converged a saddle. On the way in between the inhibitors, the potential found no hump that lay above both its own top of the reaction and a level 1.1 eV under the gas.", "doubts": ["Some of these results are doubtful; see the notes after them."], "values": [{"quantity": "energy of the saddle, from the layer and the gas apart", "eV": {"r²SCAN+rVV10": -1.0, "optB88-vdW": -0.91, "rev-vdW-DF2": -0.74}, "agreement": "The slab's 3 methods with dispersion agree on the sign, and span 0.26 eV, or 26% of r²SCAN+rVV10's value."}, {"quantity": "barrier, from the bound precursor to the saddle", "eV": {"r²SCAN+rVV10": 0.62, "optB88-vdW": 0.49, "rev-vdW-DF2": 0.57}, "agreement": "The slab's 3 methods with dispersion span 0.13 eV, or 21% of r²SCAN+rVV10's value."}, {"quantity": "that top less the same reaction's on the clean face, each from its own reactants apart, in its own cell and at its own best site, which needn't be the same one", "eV": {"r²SCAN+rVV10": 2.78, "optB88-vdW": 2.06, "rev-vdW-DF2": 2.46}, "agreement": "The slab's 3 methods with dispersion agree on the sign, and span 0.72 eV, or 26% of r²SCAN+rVV10's value."}, {"quantity": "reaction energy with all the products on the surface, from the layer and the gas apart", "eV": {"r²SCAN+rVV10": -1.95, "optB88-vdW": -1.76, "rev-vdW-DF2": -1.59}, "agreement": "The slab's 3 methods with dispersion agree on the sign, and span 0.36 eV, or 18% of r²SCAN+rVV10's value."}], "states": [{"state": "the reaction's top", "energy_eV": -1.0, "lengths_Å": {"C129–H136": 1.43, "H136–W77": 1.87, "C129–W77": 2.29}, "height_of_its_Y_above_the_undisturbed_layer's_highest_heavy_atom_Å": 2.2, "bonded_neighbours_Å": {"W77": "H136 1.87, C129 2.29, 10 W at 2.71 to 3.18", "C129": "C130 1.44, C128 1.44, W77 2.29, Y124 2.83", "H136": "W77 1.87"}, "bader_charges_e": {"W77": 0.23, "C129": -0.4, "H136": -0.13}, "work_function_eV": 3.03, "dipole_e_Å": 1.66}, {"state": "the products on the surface", "energy_eV": -1.95, "lengths_Å": {"C129–H136": 2.6, "H136–W77": 2.0, "C129–W77": 2.22}, "height_of_its_Y_above_the_undisturbed_layer's_highest_heavy_atom_Å": 2.1, "bonded_neighbours_Å": {"W77": "H136 2.00, C129 2.22, 10 W at 2.70 to 3.20", "C129": "C128 1.44, C130 1.45, W77 2.22, Y124 2.77", "H136": "W78 1.93, W74 1.93, W77 2.00"}, "bader_charges_e": {"W77": 0.42, "C129": -0.5, "H136": -0.49}, "work_function_eV": 3.04, "dipole_e_Å": 1.65}], "positions_Å": {"the reaction's top": "W77 10.02 4.37 12.73; Y124 9.90 5.64 17.32; C125 12.43 5.12 16.53; C126 11.83 3.86 16.78; C127 12.30 2.88 17.81; C128 10.84 3.67 15.78; C129 10.88 4.74 14.82; C130 11.86 5.66 15.34; H131 13.20 5.57 17.13; H132 13.14 2.30 17.43; H133 12.64 3.39 18.72; H134 11.52 2.17 18.09; H135 10.21 2.80 15.68; H136 9.78 5.45 14.23; H137 12.00 6.67 14.97; C138 11.20 7.95 17.37; C139 10.75 7.79 18.71; C140 11.62 7.62 19.91; C141 9.35 7.93 18.69; C142 8.92 8.13 17.37; C143 10.08 8.14 16.54; H144 12.23 7.92 17.06; H145 11.14 7.01 20.68; H146 11.85 8.59 20.37; H147 12.58 7.16 19.66; H148 8.71 7.89 19.56; H149 7.90 8.27 17.05; H150 10.09 8.27 15.46; C151 8.62 5.08 19.59; C152 7.60 5.06 18.62; C153 6.41 5.96 18.54; C154 7.85 3.94 17.78; C155 8.98 3.26 18.26; C156 9.49 3.98 19.36; H157 8.72 5.79 20.39; H158 5.57 5.53 19.09; H159 6.08 6.10 17.51; H160 6.61 6.94 18.97; H161 7.21 3.61 16.97; H162 9.39 2.35 17.84; H163 10.35 3.72 19.95"}, "notes_on_the_results": {"doubts": ["Its saddle wasn't followed down to the reactants and the products."]}}], "not_searched": ["No further reaction was searched, since in the learned potential the precursor reacts freely with the face itself."], "rates": {"celsius": [150, 250, 350], "gas_pressure_Pa": 10, "log10_collisions_with_a_site_per_second": [4.2, 4.1, 4.1], "the_whole_molecule": {"vibrations": "estimated", "entropy_of_adsorption_J_per_mol_K_at_250_C_and_1_bar": -249, "desorption": {"log10_prefactor_per_second_at_250_C": 20.9, "arrhenius_activation_energy_eV_at_250_C": {"r²SCAN+rVV10": 1.61, "rev-vdW-DF2": 1.31, "optB88-vdW": 1.39}, "log10_rate_constant_per_second": {"r²SCAN+rVV10": [1.7, 5.4, 7.9], "rev-vdW-DF2": [5.3, 8.3, 10.3], "optB88-vdW": [4.3, 7.5, 9.6], "spread": [3.6, 2.9, 2.4]}}, "log10_share_of_sites_taken_if_it_did_not_react": {"r²SCAN+rVV10": [0.0, -1.3, -3.8], "rev-vdW-DF2": [-1.2, -4.2, -6.2], "optB88-vdW": [-0.4, -3.4, -5.6], "spread": [1.2, 2.9, 2.4]}}, "reactions": [{"equation": "Y(MeCp)₃ → C₁₈H₂₀Y* + H*, by C–H scission", "note": "By r²SCAN+rVV10 at 250 °C its H could return within a second, so its rate holds only if that H is carried off.", "vibrations": "estimated", "over_its_transition_state_from_the_bound_molecule": {"log10_prefactor_per_second_at_250_C": 13.7, "arrhenius_activation_energy_eV_at_250_C": {"r²SCAN+rVV10": 0.5, "rev-vdW-DF2": 0.45, "optB88-vdW": 0.38}, "log10_rate_constant_per_second": {"r²SCAN+rVV10": [7.8, 8.9, 9.7], "rev-vdW-DF2": [8.3, 9.3, 10.0], "optB88-vdW": [9.3, 10.1, 10.7], "spread": [1.5, 1.2, 1.0]}}, "log10_reverse_rate_constant_per_second": {"r²SCAN+rVV10": [1.9, 4.0, 5.5], "rev-vdW-DF2": [3.2, 5.0, 6.3], "optB88-vdW": [3.1, 4.9, 6.2], "spread": [1.3, 1.0, 0.8]}, "log10_chance_that_a_colliding_molecule_reacts_before_it_leaves": {"r²SCAN+rVV10": [0.0, 0.0, 0.0], "rev-vdW-DF2": [0.0, 0.0, -0.4], "optB88-vdW": [0.0, 0.0, 0.0], "spread": [0.0, 0.0, 0.4]}, "log10_rate_per_site_per_second": {"r²SCAN+rVV10": [4.2, 4.1, 4.1], "rev-vdW-DF2": [4.2, 4.1, 3.6], "optB88-vdW": [4.2, 4.1, 4.0], "spread": [0.0, 0.0, 0.5]}}]}}, "run_times": ["annealing of the layer with the learned potential PET-MAD and D3(BJ), 2 runs (123 to 136 atoms): 211 to 296 s each on 16 vCPUs (AMD EPYC, Intel Xeon).", "search for the precursor's poses on the layer with the learned potential PET-MAD and D3(BJ), 2 runs (163 to 176 atoms): 671 to 1,197 s each on 16 vCPUs (AMD EPYC, Intel Xeon).", "search for the precursor's reaction in the layer with the learned potential PET-MAD and D3(BJ), 3 runs (163 to 176 atoms): 3,439 to 4,533 s each on 16 vCPUs (AMD EPYC).", "r²SCAN+rVV10 relaxation of a molecule in the DFT code, with the learned potential PET-MAD choosing the steps (40 atoms): 78 s on 16 vCPUs (Intel Xeon).", "r²SCAN+rVV10 single point of a molecule in the DFT code, with a search for lower electronic states (40 atoms): 45 s on 16 vCPUs (AMD EPYC).", "r²SCAN+rVV10 relaxation, with the learned potential PET-MAD choosing the steps, 16 runs (123 to 176 atoms): 40 to 490 s each on 16 vCPUs (AMD EPYC, Intel Xeon).", "anneals by molecular dynamics, and relaxations with a learned potential, and not DFT, 7 runs (163 to 176 atoms): 152 to 179 s each on one shared H100.", "r²SCAN+rVV10 single point, with a search for lower electronic states, 11 runs (123 to 176 atoms): 903 to 1,258 s each on 16 vCPUs (AMD EPYC, Intel Xeon).", "r²SCAN+rVV10 search for a saddle in the DFT code, with the learned potential PET-MAD choosing the steps, 6 runs (163 to 176 atoms): 331 to 1,667 s each on 16 vCPUs (AMD EPYC, Intel Xeon).", "r²SCAN+rVV10 relaxation of a molecule in the DFT code, with the learned potential PET-MAD choosing the steps (14 atoms): 36 s on 8 vCPUs (Intel Xeon).", "r²SCAN+rVV10 single point of a molecule in the DFT code, with a search for lower electronic states (14 atoms): 34 s on 8 vCPUs (AMD EPYC).", "rev-vdW-DF2 single point, with a search for lower electronic states, 11 runs (123 to 176 atoms): 445 to 1,412 s each on 16 vCPUs (AMD EPYC, Intel Xeon).", "optB88-vdW single point, with a search for lower electronic states, 11 runs (123 to 176 atoms): 488 to 1,396 s each on 16 vCPUs (AMD EPYC, Intel Xeon).", "rev-vdW-DF2 single point of a molecule in the DFT code, with a search for lower electronic states (40 atoms): 52 s on 16 vCPUs (Intel Xeon).", "optB88-vdW single point of a molecule in the DFT code, with a search for lower electronic states (40 atoms): 40 s on 16 vCPUs (Intel Xeon).", "rev-vdW-DF2 single point of a molecule in the DFT code, with a search for lower electronic states (14 atoms): 30 s on 8 vCPUs (Intel Xeon).", "optB88-vdW single point of a molecule in the DFT code, with a search for lower electronic states (14 atoms): 30 s on 8 vCPUs (Intel Xeon)."]}